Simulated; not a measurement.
{"material": "In(101) on TaN-ended Ta₂N(11−21) (ε-Fe₂N structure)", "family": "metal films on conducting carbides and nitrides", "design": {"metal": "In(101)", "substrate": "Ta2N(11-21):TaN"}, "interface": "In(101) on TaN-ended Ta₂N(11−21) (ε-Fe₂N structure)", "metal_structure": "body-centred tetragonal", "model": "A clean film on a clean face, at 0 K. It is strained to a common cell with at least six of its atoms to a layer, and never to a smaller one or a multiple of that, even where the two lattices match, so it usually meets the face at many different sites. The work of adhesion is the work to part them, or twice the metal's surface energy if that is less. The contact angle follows from it by the Young–Dupré equation.", "method": "r²SCAN+rVV10 with PAW at 450 eV, in the DFT code. The learned potential PET-MAD searched for the face's reconstruction and the film's placing, and DFT relaxed the lowest that it found, with the ceramic's lower half held and the film's outer layers rigid. There is no dipole correction. Each material's crystal and surface energy, and an insulator's band edges, were calculated once beforehand, and aren't among this design's timed runs.", "check_against_measurements": {"summary": "The work of adhesion was compared with published wetting, mostly read at second hand (Samsonov 1980, Xiao 1996, Nicholas 1998, Frage 2002, and others). Nearly all is of liquid drops, whose works were divided by 0.78, the median ratio of the liquids' measured tensions to the calculated surface energies. Only six pairs on these crystals were scored, too few for a verdict. Changes between Ag, Cu, Co and Ni on TiN were 0.89 J/m² off, against 1.68 for predicting none. The one change of substrate was 2.7 J/m² off, against a single doubtful angle for Co on ZrN, so the least change is supported only for a change of metal. On TiN and TiC, Ag, Cu, Co and Sn came out 0.5 to 1.2 J/m² too high. Pairs that reacted in the laboratory or were disputed were left out, though some are allowed here, such as Co on TiC. The angle was not scored, and the height is unchecked. Those six are all on the rock salt structure. Two that were found later, Cu on Mo₂C and Ag on Ti₂SnC, were missed by 0.1 and 0.2 J/m². The second was calculated to wet fully, so its value is just twice silver's surface energy. The other structures are unchecked, as are films of Sb, Bi and compounds.", "properties": {"work of adhesion": {"bar": "missed, with an error in a change of 1.30 J/m² where at most 0.45 was allowed, on 4 independent changes where 8 were needed", "least_change_taken_as_resolved": "1.5 J/m²"}}}, "warnings": ["This face's ending names its highest atoms, or an ionic crystal's highest cation, which needn't make up its whole outer plane."], "caution": "Some of these results are doubtful; see the notes after them.", "work_of_adhesion_J_per_m2": 1.03, "work_to_part_J_per_m2": 2.32, "work_to_part_before_sides_relax_J_per_m2": 2.65, "work_to_part_by_PET_MAD_J_per_m2": 2.09, "given_back_as_sides_relax_J_per_m2": {"film": 0.12, "ceramic": 0.2}, "contact_angle_degrees": 0, "metal_surface_energy_J_per_m2": 0.52, "ceramic_surface_energy_mean_of_both_faces_J_per_m2": 2.89, "first_layer_above_highest_ceramic_atom_angstrom": 2.29, "first_layer_to_nearest_ceramic_atom": {"In–Ta": {"least_angstrom": 2.94, "mean_angstrom": 3.07, "film_atoms": 11, "film_atoms_near_the_least": 10, "near_means_within_angstrom": 0.35}, "In–N": {"least_angstrom": 2.68, "mean_angstrom": 3.45, "film_atoms": 11, "film_atoms_near_the_least": 2, "near_means_within_angstrom": 0.35}}, "in_the_top_angstrom_of_a_cell_of_the_bare_face": "2 N and 6 Ta", "area_angstrom2": 102.1, "film_principal_strains": [0.0379, -0.0584], "angle_as_laid_between_film_shortest_in_plane_bond_and_face_shortest_repeat_degrees": 24.0, "k_mesh": [3, 2, 1], "crystals": ["Ta₂N is indexed in P-31m, with a = 5.279 Å, c = 4.921 Å, as DFT relaxed it. It started from the Materials Project's entry mp-1079438, which PET-MAD relaxed first."], "structure_relaxed_by_PET_MAD": {"cell_angstrom": [[5.792, 7.075, 0.0], [-8.641, 7.075, 0.0], [0.0, 0.0, 29.826]], "elements": ["Ta", "Ta", "Ta", "Ta", "Ta", "Ta", "N", "N", "Ta", "Ta", "Ta", "Ta", "Ta", "Ta", "N", "N", "N", "N", "Ta", "Ta", "Ta", "Ta", "Ta", "Ta", "N", "N", "Ta", "Ta", "Ta", "Ta", "Ta", "Ta", "N", "N", "N", "N", "Ta", "Ta", "Ta", "Ta", "Ta", "Ta", "N", "N", "Ta", "Ta", "Ta", "Ta", "Ta", "Ta", "N", "N", "N", "N", "Ta", "Ta", "Ta", "Ta", "Ta", "Ta", "N", "N", "Ta", "Ta", "Ta", "Ta", "Ta", "Ta", "N", "N", "N", "N", "In", "In", "In", "In", "In", "In", "In", "In", "In", "In", "In", "In", "In", "In", "In", "In", "In", "In", "In", "In", "In", "In", "In", "In", "In", "In", "In", "In", "In", "In", "In", "In", "In", "In", "In", "In", "In", "In", "In", "In", "In", "In", "In", "In"], "positions_angstrom": [[-3.53, 2.97, 13.608], [-4.96, 10.028, 13.563], [0.225, 7.599, 13.602], [-6.987, 7.592, 13.538], [-1.685, 5.311, 13.589], [-3.082, 12.354, 13.625], [-0.971, 12.582, 13.427], [0.432, 5.507, 13.397], [-0.782, 10.489, 13.206], [0.644, 3.416, 13.171], [-4.644, 5.7, 13.212], [2.573, 5.695, 13.26], [-1.204, 1.045, 13.261], [-2.632, 8.13, 13.221], [-1.452, 3.197, 13.396], [-2.88, 10.247, 13.435], [0.745, 9.251, 12.322], [-6.476, 9.252, 12.283], [-1.129, 12.726, 11.275], [0.298, 5.66, 11.267], [-1.631, 3.297, 11.221], [-3.043, 10.376, 11.234], [2.254, 8.008, 11.326], [-4.958, 8.007, 11.295], [4.361, 8.239, 11.136], [-2.846, 8.243, 11.115], [-2.644, 6.118, 10.931], [4.567, 6.116, 10.948], [-0.727, 8.484, 10.922], [0.682, 1.405, 10.913], [1.206, 10.826, 10.904], [2.628, 3.759, 10.892], [0.779, 7.275, 9.935], [-6.446, 7.269, 9.933], [-1.177, 4.895, 9.902], [-2.605, 11.974, 9.907], [-1.609, 1.317, 8.951], [-3.033, 8.392, 8.951], [-4.964, 6.033, 8.95], [2.253, 6.033, 8.95], [-1.102, 10.75, 8.95], [0.323, 3.676, 8.95], [1.012, 10.988, 8.749], [2.437, 3.913, 8.749], [1.205, 8.873, 8.577], [-6.012, 8.873, 8.577], [-2.651, 4.19, 8.512], [-4.076, 11.264, 8.512], [-7.961, 6.535, 8.568], [-0.744, 6.535, 8.568], [-0.984, 2.823, 5.509], [-2.408, 9.898, 5.509], [2.747, 7.588, 7.636], [-4.47, 7.588, 7.636], [-4.964, 4.109, 6.603], [2.252, 4.109, 6.603], [-1.09, 8.774, 6.528], [0.334, 1.699, 6.528], [-3.001, 6.408, 6.634], [4.216, 6.408, 6.634], [-8.105, 6.657, 6.272], [-0.888, 6.657, 6.272], [-2.051, 11.605, 6.443], [-0.627, 4.531, 6.443], [-5.987, 6.898, 6.319], [1.23, 6.898, 6.319], [-2.623, 2.221, 6.433], [-4.047, 9.295, 6.433], [-4.52, 5.732, 5.5], [2.696, 5.732, 5.5], [1.003, 9.068, 6.25], [-6.213, 9.068, 6.25], [6.359, 12.53, 16.067], [4.427, 10.123, 16.068], [8.428, 14.743, 15.519], [4.087, 14.539, 15.959], [2.074, 12.019, 15.954], [0.362, 9.607, 15.936], [0.865, 18.863, 16.003], [1.141, 14.783, 15.48], [-1.9, 11.4, 16.404], [7.523, 9.599, 15.888], [-2.893, 14.276, 15.984], [4.335, 9.717, 18.984], [3.165, 6.572, 18.496], [7.486, 10.225, 18.868], [2.781, 12.45, 18.82], [1.265, 9.06, 18.798], [5.893, 12.974, 18.979], [0.764, 14.89, 18.513], [-0.339, 11.853, 18.944], [3.941, 15.539, 18.788], [-2.385, 14.211, 18.89], [-3.839, 10.9, 18.844], [6.431, 11.48, 21.627], [5.11, 8.264, 21.627], [9.582, 12.123, 21.627], [4.601, 14.053, 21.627], [3.28, 10.837, 21.627], [1.959, 7.621, 21.627], [2.771, 16.625, 21.627], [1.45, 13.41, 21.627], [0.129, 10.194, 21.627], [-0.38, 15.982, 21.627], [-1.701, 12.766, 21.627], [4.626, 11.998, 24.326], [3.305, 8.783, 24.326], [7.776, 12.642, 24.326], [2.796, 14.571, 24.326], [1.475, 11.355, 24.326], [5.946, 15.214, 24.326], [0.966, 17.144, 24.326], [-0.355, 13.928, 24.326], [-1.676, 10.712, 24.326], [6.456, 9.426, 24.326], [-3.506, 13.285, 24.326]]}, "structure_relaxed_by_DFT": {"cell_angstrom": [[5.792, 7.075, 0.0], [-8.641, 7.075, 0.0], [0.0, 0.0, 29.826]], "elements": ["Ta", "Ta", "Ta", "Ta", "Ta", "Ta", "N", "N", "Ta", "Ta", "Ta", "Ta", "Ta", "Ta", "N", "N", "N", "N", "Ta", "Ta", "Ta", "Ta", "Ta", "Ta", "N", "N", "Ta", "Ta", "Ta", "Ta", "Ta", "Ta", "N", "N", "N", "N", "Ta", "Ta", "Ta", "Ta", "Ta", "Ta", "N", "N", "Ta", "Ta", "Ta", "Ta", "Ta", "Ta", "N", "N", "N", "N", "Ta", "Ta", "Ta", "Ta", "Ta", "Ta", "N", "N", "Ta", "Ta", "Ta", "Ta", "Ta", "Ta", "N", "N", "N", "N", "In", "In", "In", "In", "In", "In", "In", "In", "In", "In", "In", "In", "In", "In", "In", "In", "In", "In", "In", "In", "In", "In", "In", "In", "In", "In", "In", "In", "In", "In", "In", "In", "In", "In", "In", "In", "In", "In", "In", "In", "In", "In", "In", "In"], "positions_angstrom": [[-3.559, 2.939, 13.601], [-4.987, 9.975, 13.576], [0.179, 7.577, 13.564], [-7.034, 7.573, 13.525], [-1.683, 5.252, 13.522], [-3.08, 12.297, 13.572], [-0.984, 12.567, 13.442], [0.426, 5.489, 13.395], [-0.79, 10.488, 13.2], [0.646, 3.408, 13.134], [-4.654, 5.705, 13.104], [2.585, 5.676, 13.063], [-1.2, 1.045, 13.208], [-2.639, 8.129, 13.208], [-1.457, 3.15, 13.388], [-2.889, 10.206, 13.446], [0.729, 9.223, 12.311], [-6.483, 9.217, 12.274], [-1.126, 12.719, 11.258], [0.296, 5.656, 11.244], [-1.651, 3.309, 11.218], [-3.058, 10.387, 11.238], [2.24, 8.006, 11.315], [-4.973, 8.003, 11.294], [4.35, 8.256, 11.125], [-2.862, 8.254, 11.122], [-2.662, 6.117, 10.881], [4.555, 6.113, 10.896], [-0.742, 8.49, 10.915], [0.68, 1.415, 10.89], [1.242, 10.804, 10.9], [2.684, 3.731, 10.881], [0.758, 7.286, 9.932], [-6.46, 7.275, 9.932], [-1.163, 4.916, 9.894], [-2.586, 11.989, 9.9], [-1.609, 1.317, 8.951], [-3.033, 8.392, 8.951], [-4.964, 6.033, 8.95], [2.253, 6.033, 8.95], [-1.102, 10.75, 8.95], [0.323, 3.676, 8.95], [1.012, 10.988, 8.749], [2.437, 3.913, 8.749], [1.205, 8.873, 8.577], [-6.012, 8.873, 8.577], [-2.651, 4.19, 8.512], [-4.076, 11.264, 8.512], [-7.961, 6.535, 8.568], [-0.744, 6.535, 8.568], [-0.984, 2.823, 5.509], [-2.408, 9.898, 5.509], [2.747, 7.588, 7.636], [-4.47, 7.588, 7.636], [-4.964, 4.109, 6.603], [2.252, 4.109, 6.603], [-1.09, 8.774, 6.528], [0.334, 1.699, 6.528], [-3.001, 6.408, 6.634], [4.216, 6.408, 6.634], [-8.105, 6.657, 6.272], [-0.888, 6.657, 6.272], [-2.051, 11.605, 6.443], [-0.627, 4.531, 6.443], [-5.987, 6.898, 6.319], [1.23, 6.898, 6.319], [-2.623, 2.221, 6.433], [-4.047, 9.295, 6.433], [-4.52, 5.732, 5.5], [2.696, 5.732, 5.5], [1.003, 9.068, 6.25], [-6.213, 9.068, 6.25], [6.352, 12.452, 16.069], [4.342, 10.053, 16.07], [8.422, 14.64, 15.382], [4.051, 14.394, 15.937], [2.046, 11.994, 15.869], [0.316, 9.534, 15.866], [0.846, 18.82, 15.922], [1.136, 14.742, 15.429], [-1.932, 11.341, 16.494], [7.476, 9.526, 15.847], [-2.932, 14.192, 15.937], [4.262, 9.671, 18.957], [3.235, 6.649, 18.385], [7.363, 10.151, 18.778], [2.933, 12.502, 18.717], [1.206, 9.054, 18.686], [5.999, 13.049, 18.975], [0.805, 14.891, 18.477], [-0.172, 11.896, 18.886], [3.905, 15.601, 18.72], [-2.327, 14.157, 18.837], [-4.017, 10.9, 18.801], [6.417, 11.448, 21.557], [5.097, 8.232, 21.557], [9.568, 12.091, 21.557], [4.587, 14.021, 21.557], [3.266, 10.805, 21.557], [1.946, 7.589, 21.557], [2.757, 16.594, 21.557], [1.436, 13.378, 21.557], [0.116, 10.162, 21.557], [-0.394, 15.95, 21.557], [-1.714, 12.734, 21.557], [4.612, 11.966, 24.257], [3.292, 8.751, 24.257], [7.763, 12.61, 24.257], [2.782, 14.539, 24.257], [1.461, 11.323, 24.257], [5.933, 15.182, 24.257], [0.952, 17.112, 24.257], [-0.369, 13.896, 24.257], [-1.689, 10.68, 24.257], [6.442, 9.394, 24.257], [-3.52, 13.253, 24.257]]}, "work_of_adhesion_is_capped": "The calculated work to part is larger than the metal's own work of cohesion, so the work of adhesion is the latter. The work to part is the interface's, and a margin of under about 0.1 J/m² doesn't settle which would break first.", "notes_on_the_results": {"warnings": ["The first layer's atoms have moved sideways against one another by 0.9 Å in rms, so that layer has turned or rearranged under the rest of the film, and the results are for that structure. In PET-MAD this placing takes 2.09 J/m² to part, against a median of 2.08 for all 16."]}, "run_times": ["search of a film's placings with PET-MAD (116 atoms): 84 s on 16 vCPUs (AMD EPYC).", "r²SCAN+rVV10 relaxation of a slab, 5 runs (44 to 116 atoms): 46 to 381 s each on 16 vCPUs (AMD EPYC, Intel Xeon)."]}